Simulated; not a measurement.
{"formula": "VSb3Se8", "space_group": "R-3m", "property": "one free layer's structure and bands, and the energy to peel it off the crystal", "method": {"name": "r²SCAN+rVV10", "program": "dft", "known_error": "Layers with moments or a Hubbard U are all but untested against measurement, and in our tests of r²SCAN+rVV10 on others its exfoliation energies lay within the wide scatter of measurements for three crystals and 35% under the one measurement for a fourth, and of gapless layers only graphene has been compared, whose work function it put 0.3 eV too low."}, "notes": ["The layer's values leave out spin–orbit coupling.", "The free layer keeps the order of spins that it has within the crystal, and no other was tried.", "r²SCAN can give a metal moments that the real one lacks, so the layer's may be false, and so may the bands that it has with them.", "The shortest contact between the crystal's layers is Se–Se.", "The layer was relaxed with about 14 Å of vacuum between its images, keeping its symmetry, and wasn't tested for distortions or unstable vibrations. Its cell is converged to about 0.3% by its stress, with any steps made between relaxations in fixed cells.", "The space group and the ground state are the bulk crystal's, as are the sizes of the errors in the later notes, though their warnings about the method hold for the layer too.", "The remaining notes are on the crystal's structure and ground state.", "Without a U, r²SCAN+rVV10 can turn an insulating sulfide or selenide with moments into a metal, as r²SCAN did GaV₄S₈ in our tests, though most such metals had no gap in HSE06 either.", "r²SCAN+rVV10 can give a metal moments that are too large, or that the real one lacks, and can choose the wrong order."], "structure": {"free_layer": {"layer_group_in_its_standard_setting": "p-3m1", "cell": {"a": 7.579, "b": 7.579, "gamma": 120.0}, "columns": ["element", "x", "y", "height_Å", "moment_within_its_sphere_μB"], "atoms": [["V", 0.0, 0.0, 0.0, 1.74], ["Sb", 0.0, 0.5, 0.0, 0.02], ["Sb", 0.5, 0.0, 0.0, 0.02], ["Sb", 0.5, 0.5, 0.0, 0.02], ["Se", 0.3333, 0.6667, -1.669, 0.07], ["Se", 0.313, 0.1565, -1.504, -0.04], ["Se", 0.8435, 0.1565, -1.504, -0.04], ["Se", 0.8435, 0.687, -1.504, -0.04], ["Se", 0.1565, 0.313, 1.504, -0.04], ["Se", 0.1565, 0.8435, 1.504, -0.04], ["Se", 0.687, 0.8435, 1.504, -0.04], ["Se", 0.6667, 0.3333, 1.669, 0.07]], "relaxed_in": "r²SCAN+rVV10"}, "bulk_crystal": {"cell": {"a": 7.594, "c": 18.544}, "sites": [["V", "3a", 0, 0, 0], ["Sb", "9e", 0.5, 0, 0], ["Se", "6c", 0, 0, 0.2431], ["Se", "18h", 0.1565, 0.8435, 0.0812]], "relaxed_in": "r²SCAN+rVV10", "starting_structure": "a calculated one from the Alexandria database"}}, "values": {"exfoliation_energy_meV_per_Å2": 18.1, "exfoliation_energy_meV_per_atom": 75, "layer_band_gap_eV": 0.0, "layer_states_at_fermi_level_per_eV_per_atom": 0.24, "layer_work_function_eV": 5.58, "layer_magnetic_order": "ferromagnetic", "layer_net_moment_μB_per_formula_unit": 1.98, "layer_thickness_between_outermost_nuclei_Å": 3.34, "layer_strain_when_freed_percent": -0.2, "layer_spacing_in_the_crystal_Å": 6.18, "shortest_contact_between_layers_Å": 3.64}, "ground_state": {"method": "r²SCAN+rVV10", "program": "dft", "energy_above_hull_meV_per_atom": 8, "magnetic_order": "ferromagnetic"}, "run_times": {"this_property": ["r²SCAN+rVV10 single point, 8 runs (12 atoms, spin-polarised): from 13 s (64 k-points, cell with vacuum) to 99 s (704 k-points) on 16 vCPUs (AMD EPYC), summing to 6.5 min.", "r²SCAN+rVV10 relaxation in a fixed cell, 3 runs (12 atoms, 64 k-points, spin-polarised, cell with vacuum): from 14 s (4 steps) to 17 s (5 steps) on 16 vCPUs (AMD EPYC), summing to 47 s.", "r²SCAN+rVV10 single point with band energies, 3 runs (12 atoms, 64 k-points, spin-polarised, cell with vacuum): from 38 s (bands at 44 k-points) to 50 s (bands at 51 k-points) on 16 vCPUs (AMD EPYC), summing to 2.2 min.", "Together these used 2.5 vCPU-hours."]}}